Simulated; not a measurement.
{"material": "amorphous Ta₁O₁.₅₂N₀.₆₅ on GaN", "family": "amorphous insulators on GaN and silicon carbide", "design": {"channel": "GaN", "host": "Ta", "guest": null, "share": 0.2, "nitrogen": 0.3}, "what": "one periodic stack of amorphous Ta₁O₁.₅₂N₀.₆₅ and GaN(0001), with two interfaces", "formula": "Ga120Ta34H18N144O58", "method": "Quenched from the melt with the learned potential PET-MAD, and partly relaxed in r²SCAN with the channel's inner planes held. The barriers use this stack's line-up, HSE06 edges for the channel, and dielectric-dependent PBE0 edges for the vibrating glass. The channel is two mirrored halves, whose backs are capped with hydrogen and face each other across a gap.", "check_against_measurements": {"summary": "Barriers for holes were compared with 18 photoemission values from three groups, mostly of simple oxides on GaN. A change of insulator within one group's values was 0.63 eV off, against 1.03 eV for predicting no change, but among the metal oxides alone it was hardly better than predicting no change. Barriers for electrons failed the same check (1.6 eV off, no better than no change), and oxynitrides, the interface's own dipole and the other properties are unchecked.", "properties": {"barrier for holes": {"bar": "missed, with an error in a change of 0.63 eV, where 0.5 was allowed and predicting no change gives 1.03", "least_change_taken_as_resolved": "0.65 eV"}}, "failed": {"barrier for electrons": "an error in a change of 1.63 eV, against a bar of 0.50 and 1.60 for predicting no change"}}, "known_limit": "Against 12 measured cases on GaN and SiC, ten of this method's conduction edges were within about 0.8 eV, as often high as low. MgO's was about 3 eV too low, and that of an oxide of Al and Ti 1.5 eV too high. So a change in the barrier for electrons between insulators was no better than predicting none.", "caveats": ["By our own rule, a cell is partly crystallised if its cations' strongest Bragg peak is over half a perfect crystal's. Glassy ones have 0.15 to 0.4 of it, and some lie between.", "The hybrid's gaps of these glasses can miss those of real films by about 2 eV either way. Silica's is 9.9 eV against a measured 8.9 (Afanas'ev and Stesmans, 2000), and MgO's barriers on GaN are 2.3 eV for holes and 0.1 for electrons, against a measured 1.2 and 2.8 (Supardan and colleagues, 2019)."], "against_photoemission": "This very pair wasn't compared. In the check's Ta₂O₅ on GaN, the insulator's conduction edge over the channel's valence edge is 0.78 eV above one group's measured value, and the barrier for holes is 0.44 eV above one group's measured value. Nitrogen moves the valence edge, and this design may miss by another amount.", "quench_ps": 14.1, "partly_crystallised": false, "strongest_bragg_peak_of_the_cations": 0.323, "barriers_ev": {"electrons": 0.574, "holes": 0.085}, "r2scan_gap_at_one_k_point_ev": 2.292, "largest_force_left_ev_angstrom": 0.121, "structure_from_learned_potential": {"lattice_angstrom": [[9.567, 5.524, 0.0], [-9.567, 5.524, 0.0], [0.0, 0.0, 46.311]], "sites_fractional": [["Ga", 0.0049, 0.5048, 0.6057], ["Ga", 0.1749, 0.838, 0.6031], ["Ga", 0.008, 0.0054, 0.6057], ["Ga", 0.1715, 0.336, 0.6043], ["Ga", 0.335, 0.6639, 0.6077], ["Ga", 0.3411, 0.1709, 0.6044], ["Ga", 0.5067, 0.507, 0.6072], ["Ga", 0.6714, 0.8363, 0.6051], ["Ga", 0.5068, 0.0049, 0.6051], ["Ga", 0.6735, 0.3401, 0.6064], ["Ga", 0.8413, 0.6763, 0.6056], ["Ga", 0.8393, 0.1723, 0.6048], ["N", 0.1718, 0.6671, 0.5918], ["N", 0.3416, 0.0054, 0.5905], ["N", 0.1738, 0.1697, 0.5915], ["N", 0.339, 0.5031, 0.5923], ["N", 0.5011, 0.8328, 0.5926], ["N", 0.5076, 0.3418, 0.5924], ["N", 0.6723, 0.6712, 0.5918], ["N", 0.8387, 0.0041, 0.5922], ["N", 0.6727, 0.1722, 0.5914], ["N", 0.8386, 0.5073, 0.5925], ["N", 0.0091, 0.8406, 0.5913], ["N", 0.0044, 0.3378, 0.5914], ["Ga", 0.1675, 0.666, 0.5498], ["Ga", 0.3347, 0.001, 0.5491], ["Ga", 0.1675, 0.1666, 0.5495], ["Ga", 0.3347, 0.501, 0.5501], ["Ga", 0.4995, 0.8327, 0.5502], ["Ga", 0.5015, 0.3352, 0.5501], ["Ga", 0.6671, 0.6668, 0.5499], ["Ga", 0.834, 0.0004, 0.5498], ["Ga", 0.6673, 0.1674, 0.5496], ["Ga", 0.8339, 0.501, 0.5501], ["Ga", 0.001, 0.8343, 0.5495], ["Ga", 0.0003, 0.334, 0.5495], ["N", 0.0, 0.5, 0.536], ["N", 0.1667, 0.8333, 0.536], ["N", 0.0, 0.0, 0.536], ["N", 0.1667, 0.3333, 0.536], ["N", 0.3333, 0.6667, 0.536], ["N", 0.3333, 0.1667, 0.536], ["N", 0.5, 0.5, 0.536], ["N", 0.6667, 0.8333, 0.536], ["N", 0.5, 0.0, 0.536], ["N", 0.6667, 0.3333, 0.536], ["N", 0.8333, 0.6667, 0.536], ["N", 0.8333, 0.1667, 0.536], ["Ga", 0.0, 0.5, 0.4937], ["Ga", 0.1667, 0.8333, 0.4937], ["Ga", 0.0, 0.0, 0.4937], ["Ga", 0.1667, 0.3333, 0.4937], ["Ga", 0.3333, 0.6667, 0.4937], ["Ga", 0.3333, 0.1667, 0.4937], ["Ga", 0.5, 0.5, 0.4937], ["Ga", 0.6667, 0.8333, 0.4937], ["Ga", 0.5, 0.0, 0.4937], ["Ga", 0.6667, 0.3333, 0.4937], ["Ga", 0.8333, 0.6667, 0.4937], ["Ga", 0.8333, 0.1667, 0.4937], ["N", 0.1667, 0.6667, 0.4799], ["N", 0.3333, 1.0, 0.4799], ["N", 0.1667, 0.1667, 0.4799], ["N", 0.3333, 0.5, 0.4799], ["N", 0.5, 0.8333, 0.4799], ["N", 0.5, 0.3333, 0.4799], ["N", 0.6667, 0.6667, 0.4799], ["N", 0.8333, 1.0, 0.4799], ["N", 0.6667, 0.1667, 0.4799], ["N", 0.8333, 0.5, 0.4799], ["N", 0.0, 0.8333, 0.4799], ["N", 1.0, 0.3333, 0.4799], ["Ga", 0.1667, 0.6667, 0.4376], ["Ga", 0.3333, 1.0, 0.4376], ["Ga", 0.1667, 0.1667, 0.4376], ["Ga", 0.3333, 0.5, 0.4376], ["Ga", 0.5, 0.8333, 0.4376], ["Ga", 0.5, 0.3333, 0.4376], ["Ga", 0.6667, 0.6667, 0.4376], ["Ga", 0.8333, 1.0, 0.4376], ["Ga", 0.6667, 0.1667, 0.4376], ["Ga", 0.8333, 0.5, 0.4376], ["Ga", 0.0, 0.8333, 0.4376], ["Ga", 1.0, 0.3333, 0.4376], ["N", 0.0, 0.5, 0.4238], ["N", 0.1667, 0.8333, 0.4238], ["N", 0.0, 0.0, 0.4238], ["N", 0.1667, 0.3333, 0.4238], ["N", 0.3333, 0.6667, 0.4238], ["N", 0.3333, 0.1667, 0.4238], ["N", 0.5, 0.5, 0.4238], ["N", 0.6667, 0.8333, 0.4238], ["N", 0.5, 0.0, 0.4238], ["N", 0.6667, 0.3333, 0.4238], ["N", 0.8333, 0.6667, 0.4238], ["N", 0.8333, 0.1667, 0.4238], ["Ga", 0.0, 0.5, 0.3815], ["Ga", 0.1667, 0.8333, 0.3815], ["Ga", 0.0, 0.0, 0.3815], ["Ga", 0.1667, 0.3333, 0.3815], ["Ga", 0.3333, 0.6667, 0.3815], ["Ga", 0.3333, 0.1667, 0.3815], ["Ga", 0.5, 0.5, 0.3815], ["Ga", 0.6667, 0.8333, 0.3815], ["Ga", 0.5, 0.0, 0.3815], ["Ga", 0.6667, 0.3333, 0.3815], ["Ga", 0.8333, 0.6667, 0.3815], ["Ga", 0.8333, 0.1667, 0.3815], ["N", 0.1667, 0.6667, 0.3677], ["N", 0.3333, 1.0, 0.3677], ["N", 0.1667, 0.1667, 0.3677], ["N", 0.3333, 0.5, 0.3677], ["N", 0.5, 0.8333, 0.3677], ["N", 0.5, 0.3333, 0.3677], ["N", 0.6667, 0.6667, 0.3677], ["N", 0.8333, 1.0, 0.3677], ["N", 0.6667, 0.1667, 0.3677], ["N", 0.8333, 0.5, 0.3677], ["N", 0.0, 0.8333, 0.3677], ["N", 1.0, 0.3333, 0.3677], ["H", 0.3333, 1.0, 0.3457], ["H", 0.1667, 0.1667, 0.3457], ["H", 0.3333, 0.5, 0.3457], ["H", 0.5, 0.8333, 0.3457], ["H", 0.6667, 0.6667, 0.3457], ["H", 0.6667, 0.1667, 0.3457], ["H", 0.8333, 0.5, 0.3457], ["H", 0.0, 0.8333, 0.3457], ["H", 1.0, 0.3333, 0.3457], ["Ga", 0.0061, 0.507, 0.999], ["Ga", 0.1721, 0.8402, 0.0024], ["Ga", 0.0037, 0.0042, 0.0011], ["Ga", 0.1693, 0.3411, 0.9995], ["Ga", 0.3384, 0.6744, 0.0012], ["Ga", 0.3387, 0.1758, 0.0006], ["Ga", 0.503, 0.5076, 0.0016], ["Ga", 0.672, 0.8378, 0.9974], ["Ga", 0.5076, 0.0059, 0.0006], ["Ga", 0.669, 0.3341, 0.0016], ["Ga", 0.8386, 0.6712, 0.002], ["Ga", 0.8398, 0.1751, 0.9983], ["N", 0.1707, 0.671, 0.0146], ["N", 0.3413, 0.0094, 0.0136], ["N", 0.1694, 0.173, 0.0132], ["N", 0.3347, 0.5055, 0.0148], ["N", 0.5071, 0.8379, 0.0137], ["N", 0.505, 0.3412, 0.0143], ["N", 0.6714, 0.6736, 0.014], ["N", 0.8355, 0.0055, 0.0127], ["N", 0.6728, 0.1694, 0.0149], ["N", 0.8375, 0.5029, 0.0133], ["N", 0.0049, 0.8388, 0.0151], ["N", 0.003, 0.3397, 0.0138], ["Ga", 0.1669, 0.6662, 0.0564], ["Ga", 0.3351, 0.0016, 0.0561], ["Ga", 0.1669, 0.1678, 0.0558], ["Ga", 0.3329, 0.5003, 0.0564], ["Ga", 0.5016, 0.8338, 0.0559], ["Ga", 0.5008, 0.3345, 0.0563], ["Ga", 0.6671, 0.6682, 0.0561], ["Ga", 0.8328, 0.0008, 0.0553], ["Ga", 0.668, 0.1666, 0.0563], ["Ga", 0.8344, 0.5001, 0.056], ["Ga", 0.0006, 0.8342, 0.0568], ["Ga", 0.0, 0.3339, 0.0557], ["N", 0.0, 0.5, 0.0699], ["N", 0.1667, 0.8333, 0.0699], ["N", 0.0, 0.0, 0.0699], ["N", 0.1667, 0.3333, 0.0699], ["N", 0.3333, 0.6667, 0.0699], ["N", 0.3333, 0.1667, 0.0699], ["N", 0.5, 0.5, 0.0699], ["N", 0.6667, 0.8333, 0.0699], ["N", 0.5, 0.0, 0.0699], ["N", 0.6667, 0.3333, 0.0699], ["N", 0.8333, 0.6667, 0.0699], ["N", 0.8333, 0.1667, 0.0699], ["Ga", 0.0, 0.5, 0.1122], ["Ga", 0.1667, 0.8333, 0.1122], ["Ga", 0.0, 0.0, 0.1122], ["Ga", 0.1667, 0.3333, 0.1122], ["Ga", 0.3333, 0.6667, 0.1122], ["Ga", 0.3333, 0.1667, 0.1122], ["Ga", 0.5, 0.5, 0.1122], ["Ga", 0.6667, 0.8333, 0.1122], ["Ga", 0.5, 0.0, 0.1122], ["Ga", 0.6667, 0.3333, 0.1122], ["Ga", 0.8333, 0.6667, 0.1122], ["Ga", 0.8333, 0.1667, 0.1122], ["N", 0.1667, 0.6667, 0.126], ["N", 0.3333, 1.0, 0.126], ["N", 0.1667, 0.1667, 0.126], ["N", 0.3333, 0.5, 0.126], ["N", 0.5, 0.8333, 0.126], ["N", 0.5, 0.3333, 0.126], ["N", 0.6667, 0.6667, 0.126], ["N", 0.8333, 1.0, 0.126], ["N", 0.6667, 0.1667, 0.126], ["N", 0.8333, 0.5, 0.126], ["N", 0.0, 0.8333, 0.126], ["N", 1.0, 0.3333, 0.126], ["Ga", 0.1667, 0.6667, 0.1682], ["Ga", 0.3333, 1.0, 0.1682], ["Ga", 0.1667, 0.1667, 0.1682], ["Ga", 0.3333, 0.5, 0.1682], ["Ga", 0.5, 0.8333, 0.1682], ["Ga", 0.5, 0.3333, 0.1682], ["Ga", 0.6667, 0.6667, 0.1682], ["Ga", 0.8333, 1.0, 0.1682], ["Ga", 0.6667, 0.1667, 0.1682], ["Ga", 0.8333, 0.5, 0.1682], ["Ga", 0.0, 0.8333, 0.1682], ["Ga", 1.0, 0.3333, 0.1682], ["N", 0.0, 0.5, 0.1821], ["N", 0.1667, 0.8333, 0.1821], ["N", 0.0, 0.0, 0.1821], ["N", 0.1667, 0.3333, 0.1821], ["N", 0.3333, 0.6667, 0.1821], ["N", 0.3333, 0.1667, 0.1821], ["N", 0.5, 0.5, 0.1821], ["N", 0.6667, 0.8333, 0.1821], ["N", 0.5, 0.0, 0.1821], ["N", 0.6667, 0.3333, 0.1821], ["N", 0.8333, 0.6667, 0.1821], ["N", 0.8333, 0.1667, 0.1821], ["Ga", 0.0, 0.5, 0.2243], ["Ga", 0.1667, 0.8333, 0.2243], ["Ga", 0.0, 0.0, 0.2243], ["Ga", 0.1667, 0.3333, 0.2243], ["Ga", 0.3333, 0.6667, 0.2243], ["Ga", 0.3333, 0.1667, 0.2243], ["Ga", 0.5, 0.5, 0.2243], ["Ga", 0.6667, 0.8333, 0.2243], ["Ga", 0.5, 0.0, 0.2243], ["Ga", 0.6667, 0.3333, 0.2243], ["Ga", 0.8333, 0.6667, 0.2243], ["Ga", 0.8333, 0.1667, 0.2243], ["N", 0.1667, 0.6667, 0.2381], ["N", 0.3333, 1.0, 0.2381], ["N", 0.1667, 0.1667, 0.2381], ["N", 0.3333, 0.5, 0.2381], ["N", 0.5, 0.8333, 0.2381], ["N", 0.5, 0.3333, 0.2381], ["N", 0.6667, 0.6667, 0.2381], ["N", 0.8333, 1.0, 0.2381], ["N", 0.6667, 0.1667, 0.2381], ["N", 0.8333, 0.5, 0.2381], ["N", 0.0, 0.8333, 0.2381], ["N", 1.0, 0.3333, 0.2381], ["H", 0.3333, 1.0, 0.2602], ["H", 0.1667, 0.1667, 0.2602], ["H", 0.3333, 0.5, 0.2602], ["H", 0.5, 0.8333, 0.2602], ["H", 0.6667, 0.6667, 0.2602], ["H", 0.6667, 0.1667, 0.2602], ["H", 0.8333, 0.5, 0.2602], ["H", 0.0, 0.8333, 0.2602], ["H", 1.0, 0.3333, 0.2602], ["O", 0.6273, 0.2895, 0.8028], ["Ta", 0.7047, 0.0124, 0.6728], ["Ta", 0.6046, 0.5814, 0.8455], ["O", 0.5012, 0.1563, 0.9151], ["Ta", 0.5517, 0.6785, 0.6751], ["O", 0.5238, 0.5474, 0.6463], ["O", 0.3807, 0.3683, 0.7482], ["O", 0.0822, 0.2219, 0.7888], ["O", 0.4147, 0.9778, 0.8013], ["O", 0.8937, 0.2577, 0.7523], ["O", 0.4906, 0.2683, 0.6993], ["Ta", 0.6717, 0.4668, 0.7793], ["O", 0.4301, 0.5458, 0.8608], ["N", 0.5301, 0.7759, 0.7666], ["Ta", 0.8879, 0.8474, 0.6742], ["Ta", 0.8489, 0.8273, 0.9405], ["Ta", 0.6055, 0.1412, 0.8257], ["N", 0.1473, 0.2155, 0.848], ["O", 0.537, 0.8532, 0.6885], ["Ta", 0.2753, 0.875, 0.8333], ["O", 0.7737, 0.2549, 0.8485], ["O", 0.3452, 0.2073, 0.9612], ["O", 0.0297, 0.5318, 0.9583], ["O", 0.6146, 0.7492, 0.8271], ["N", 0.9221, 0.568, 0.8646], ["Ta", 0.2201, 0.549, 0.6837], ["N", 0.6954, 0.1666, 0.6921], ["O", 0.4742, 0.5236, 0.963], ["N", 0.6817, 0.8356, 0.9536], ["O", 0.0203, 0.7765, 0.7428], ["N", 0.3231, 0.7481, 0.8523], ["O", 0.6652, 0.3589, 0.7477], ["N", 0.5241, 0.0096, 0.6465], ["Ta", 0.0689, 0.0751, 0.8179], ["O", 0.136, 0.7341, 0.8084], ["N", 0.6634, 0.0234, 0.8066], ["O", 0.6491, 0.2877, 0.9634], ["O", 0.7998, 0.7064, 0.8506], ["O", 0.869, 0.7311, 0.6435], ["O", 0.8829, 0.9463, 0.7986], ["Ta", 0.5373, 0.863, 0.934], ["O", 0.6066, 0.422, 0.9235], ["O", 0.3427, 0.8607, 0.915], ["Ta", 0.4337, 0.5728, 0.7487], ["Ta", 0.1895, 0.8663, 0.7184], ["N", 0.2656, 0.8094, 0.7523], ["N", 0.4514, 0.0528, 0.8549], ["O", 0.9942, 0.4224, 0.8084], ["Ta", 0.064, 0.6826, 0.7704], ["N", 0.1852, 0.5454, 0.914], ["N", 0.8302, 0.3544, 0.9109], ["O", 0.5415, 0.0015, 0.9611], ["Ta", 0.0147, 0.3547, 0.9325], ["O", 0.0503, 0.7277, 0.9105], ["O", 0.1641, 0.3223, 0.6434], ["Ta", 0.3042, 0.6031, 0.8754], ["N", 0.5794, 0.0722, 0.7457], ["N", 0.2674, 0.1326, 0.8987], ["O", 0.0422, 0.3616, 0.6879], ["O", 0.3514, 0.3993, 0.9121], ["Ta", 0.7326, 0.2429, 0.7323], ["O", 0.048, 0.8646, 0.6922], ["Ta", 0.3525, 0.8442, 0.6653], ["Ta", 0.3315, 0.2275, 0.7212], ["N", 0.6854, 0.3279, 0.6475], ["N", 0.8575, 0.2142, 0.9571], ["O", 0.6487, 0.0186, 0.9117], ["O", 0.8483, 0.1797, 0.6459], ["O", 0.121, 0.4569, 0.8613], ["N", 0.1715, 0.8829, 0.867], ["O", 0.1805, 0.8298, 0.9635], ["Ta", 0.8533, 0.357, 0.6696], ["O", 0.2209, 0.8424, 0.6413], ["N", 0.1896, 0.2138, 0.6976], ["N", 0.7152, 0.7174, 0.6935], ["N", 0.208, 0.7037, 0.6962], ["O", 0.2571, 0.4953, 0.7675], ["O", 0.3828, 0.173, 0.6431], ["Ta", 0.6873, 0.8736, 0.7972], ["O", 0.8425, 0.6853, 0.9624], ["O", 0.2547, 0.0489, 0.7371], ["O", 0.3577, 0.9852, 0.6923], ["O", 0.8438, 0.4236, 0.7051], ["Ta", 0.1635, 0.7033, 0.9352], ["N", 0.1673, 0.3779, 0.959], ["Ta", 0.0954, 0.1232, 0.8829], ["O", 0.188, 0.0109, 0.8122], ["Ta", 0.6957, 0.1961, 0.9357], ["O", 0.9959, 0.4955, 0.6457], ["N", 0.3886, 0.5751, 0.7071], ["O", 0.0483, 0.5247, 0.7545], ["Ta", 0.9637, 0.7827, 0.8756], ["O", 0.9812, 0.9744, 0.9616], ["Ta", 0.3348, 0.5197, 0.9393], ["Ta", 0.0571, 0.3679, 0.7756], ["O", 0.0322, 0.2291, 0.9053], ["O", 0.6093, 0.5785, 0.7597], ["Ta", 0.4152, 0.2744, 0.9255], ["O", 0.3543, 0.7002, 0.9598], ["N", 0.8687, 0.0221, 0.6889], ["O", 0.4557, 0.6943, 0.9089], ["O", 0.9873, 0.9598, 0.8546], ["Ta", 0.3479, 0.0093, 0.8903], ["Ta", 0.7569, 0.4804, 0.8972], ["Ta", 0.9486, 0.4276, 0.8488], ["O", 0.8588, 0.5846, 0.785], ["Ta", 0.0505, 0.1897, 0.6719], ["O", 0.6792, 0.8464, 0.6456], ["Ta", 0.5197, 0.1765, 0.6663], ["Ta", 0.4573, 0.9122, 0.7662], ["N", 0.3312, 0.6545, 0.6506], ["O", 0.014, 0.0253, 0.6458], ["O", 0.5664, 0.4837, 0.812], ["O", 0.6267, 0.4388, 0.8672], ["O", 0.8051, 0.6688, 0.906], ["O", 0.9596, 0.9202, 0.9048]]}, "structure_after_r2scan": {"lattice_angstrom": [[9.567, 5.524, 0.0], [-9.567, 5.524, 0.0], [0.0, 0.0, 46.311]], "sites_fractional": [["Ga", 0.0026, 0.5006, 0.6071], ["Ga", 0.1711, 0.8345, 0.603], ["Ga", 0.0037, 0.0015, 0.6058], ["Ga", 0.1682, 0.3334, 0.6058], ["Ga", 0.3321, 0.6615, 0.6074], ["Ga", 0.3379, 0.1677, 0.6043], ["Ga", 0.503, 0.5033, 0.6069], ["Ga", 0.6674, 0.8321, 0.6051], ["Ga", 0.5024, 0.0007, 0.6052], ["Ga", 0.6702, 0.3358, 0.6067], ["Ga", 0.8371, 0.6722, 0.6055], ["Ga", 0.8346, 0.1675, 0.6051], ["N", 0.1675, 0.663, 0.5919], ["N", 0.3379, 0.0021, 0.5904], ["N", 0.1703, 0.1677, 0.5921], ["N", 0.3348, 0.4991, 0.5923], ["N", 0.4984, 0.83, 0.5924], ["N", 0.5051, 0.3386, 0.5925], ["N", 0.6686, 0.6676, 0.5916], ["N", 0.835, 0.0003, 0.5922], ["N", 0.6691, 0.1685, 0.5916], ["N", 0.8371, 0.5037, 0.5932], ["N", 0.0053, 0.8373, 0.5914], ["N", 0.001, 0.3341, 0.5921], ["Ga", 0.1668, 0.6652, 0.5499], ["Ga", 0.3344, 0.0006, 0.5491], ["Ga", 0.1671, 0.1669, 0.5499], ["Ga", 0.3337, 0.5002, 0.5502], ["Ga", 0.4992, 0.8325, 0.5501], ["Ga", 0.5013, 0.3349, 0.5502], ["Ga", 0.6666, 0.6665, 0.5498], ["Ga", 0.8335, 0.0001, 0.5499], ["Ga", 0.6669, 0.167, 0.5498], ["Ga", 0.8341, 0.5004, 0.5505], ["Ga", 0.0005, 0.8341, 0.5495], ["Ga", 0.0002, 0.3338, 0.55], ["N", 0.0, 0.5, 0.536], ["N", 0.1667, 0.8333, 0.536], ["N", 0.0, 0.0, 0.536], ["N", 0.1667, 0.3333, 0.536], ["N", 0.3333, 0.6667, 0.536], ["N", 0.3333, 0.1667, 0.536], ["N", 0.5, 0.5, 0.536], ["N", 0.6667, 0.8333, 0.536], ["N", 0.5, 0.0, 0.536], ["N", 0.6667, 0.3333, 0.536], ["N", 0.8333, 0.6667, 0.536], ["N", 0.8333, 0.1667, 0.536], ["Ga", 0.0, 0.5, 0.4937], ["Ga", 0.1667, 0.8333, 0.4937], ["Ga", 0.0, 0.0, 0.4937], ["Ga", 0.1667, 0.3333, 0.4937], ["Ga", 0.3333, 0.6667, 0.4937], ["Ga", 0.3333, 0.1667, 0.4937], ["Ga", 0.5, 0.5, 0.4937], ["Ga", 0.6667, 0.8333, 0.4937], ["Ga", 0.5, 0.0, 0.4937], ["Ga", 0.6667, 0.3333, 0.4937], ["Ga", 0.8333, 0.6667, 0.4937], ["Ga", 0.8333, 0.1667, 0.4937], ["N", 0.1667, 0.6667, 0.4799], ["N", 0.3333, 1.0, 0.4799], ["N", 0.1667, 0.1667, 0.4799], ["N", 0.3333, 0.5, 0.4799], ["N", 0.5, 0.8333, 0.4799], ["N", 0.5, 0.3333, 0.4799], ["N", 0.6667, 0.6667, 0.4799], ["N", 0.8333, 1.0, 0.4799], ["N", 0.6667, 0.1667, 0.4799], ["N", 0.8333, 0.5, 0.4799], ["N", 0.0, 0.8333, 0.4799], ["N", 1.0, 0.3333, 0.4799], ["Ga", 0.1667, 0.6667, 0.4376], ["Ga", 0.3333, 1.0, 0.4376], ["Ga", 0.1667, 0.1667, 0.4376], ["Ga", 0.3333, 0.5, 0.4376], ["Ga", 0.5, 0.8333, 0.4376], ["Ga", 0.5, 0.3333, 0.4376], ["Ga", 0.6667, 0.6667, 0.4376], ["Ga", 0.8333, 1.0, 0.4376], ["Ga", 0.6667, 0.1667, 0.4376], ["Ga", 0.8333, 0.5, 0.4376], ["Ga", 0.0, 0.8333, 0.4376], ["Ga", 1.0, 0.3333, 0.4376], ["N", 0.0, 0.5, 0.4238], ["N", 0.1667, 0.8333, 0.4238], ["N", 0.0, 0.0, 0.4238], ["N", 0.1667, 0.3333, 0.4238], ["N", 0.3333, 0.6667, 0.4238], ["N", 0.3333, 0.1667, 0.4238], ["N", 0.5, 0.5, 0.4238], ["N", 0.6667, 0.8333, 0.4238], ["N", 0.5, 0.0, 0.4238], ["N", 0.6667, 0.3333, 0.4238], ["N", 0.8333, 0.6667, 0.4238], ["N", 0.8333, 0.1667, 0.4238], ["Ga", 0.0, 0.5, 0.3815], ["Ga", 0.1667, 0.8333, 0.3815], ["Ga", 0.0, 0.0, 0.3815], ["Ga", 0.1667, 0.3333, 0.3815], ["Ga", 0.3333, 0.6667, 0.3815], ["Ga", 0.3333, 0.1667, 0.3815], ["Ga", 0.5, 0.5, 0.3815], ["Ga", 0.6667, 0.8333, 0.3815], ["Ga", 0.5, 0.0, 0.3815], ["Ga", 0.6667, 0.3333, 0.3815], ["Ga", 0.8333, 0.6667, 0.3815], ["Ga", 0.8333, 0.1667, 0.3815], ["N", 0.1667, 0.6667, 0.3677], ["N", 0.3333, 1.0, 0.3677], ["N", 0.1667, 0.1667, 0.3677], ["N", 0.3333, 0.5, 0.3677], ["N", 0.5, 0.8333, 0.3677], ["N", 0.5, 0.3333, 0.3677], ["N", 0.6667, 0.6667, 0.3677], ["N", 0.8333, 1.0, 0.3677], ["N", 0.6667, 0.1667, 0.3677], ["N", 0.8333, 0.5, 0.3677], ["N", 0.0, 0.8333, 0.3677], ["N", 1.0, 0.3333, 0.3677], ["H", 0.3333, 1.0, 0.3457], ["H", 0.1667, 0.1667, 0.3457], ["H", 0.3333, 0.5, 0.3457], ["H", 0.5, 0.8333, 0.3457], ["H", 0.6667, 0.6667, 0.3457], ["H", 0.6667, 0.1667, 0.3457], ["H", 0.8333, 0.5, 0.3457], ["H", 0.0, 0.8333, 0.3457], ["H", 1.0, 0.3333, 0.3457], ["Ga", 0.9991, 0.5003, 0.999], ["Ga", 0.1654, 0.8332, 0.0018], ["Ga", 0.9962, 0.9969, 0.0005], ["Ga", 0.1628, 0.3344, 0.9995], ["Ga", 0.3318, 0.6683, 0.0011], ["Ga", 0.3318, 0.1691, 0.0004], ["Ga", 0.4969, 0.5016, 0.0016], ["Ga", 0.6647, 0.8317, 0.9973], ["Ga", 0.5011, 0.9998, 0.0005], ["Ga", 0.6621, 0.3272, 0.0005], ["Ga", 0.8319, 0.665, 0.002], ["Ga", 0.8323, 0.1688, 0.9978], ["N", 0.1645, 0.6649, 0.0145], ["N", 0.3346, 0.0026, 0.0133], ["N", 0.1625, 0.1662, 0.0132], ["N", 0.3286, 0.4999, 0.0148], ["N", 0.5008, 0.8323, 0.0137], ["N", 0.499, 0.335, 0.014], ["N", 0.665, 0.6681, 0.014], ["N", 0.8292, 1.0, 0.0125], ["N", 0.6665, 0.1637, 0.0146], ["N", 0.8306, 0.4962, 0.0132], ["N", 0.999, 0.8328, 0.0149], ["N", 0.9965, 0.3335, 0.0137], ["Ga", 0.1662, 0.6656, 0.0563], ["Ga", 0.3341, 0.0007, 0.0559], ["Ga", 0.1658, 0.1669, 0.0557], ["Ga", 0.3321, 0.4998, 0.0563], ["Ga", 0.5009, 0.8332, 0.0558], ["Ga", 0.5002, 0.3338, 0.0561], ["Ga", 0.6662, 0.6676, 0.056], ["Ga", 0.8319, 0.0002, 0.0551], ["Ga", 0.6674, 0.1661, 0.0561], ["Ga", 0.8333, 0.4991, 0.0558], ["Ga", 1.0, 0.8336, 0.0566], ["Ga", 0.9992, 0.3331, 0.0556], ["N", 0.0, 0.5, 0.0699], ["N", 0.1667, 0.8333, 0.0699], ["N", 0.0, 0.0, 0.0699], ["N", 0.1667, 0.3333, 0.0699], ["N", 0.3333, 0.6667, 0.0699], ["N", 0.3333, 0.1667, 0.0699], ["N", 0.5, 0.5, 0.0699], ["N", 0.6667, 0.8333, 0.0699], ["N", 0.5, 0.0, 0.0699], ["N", 0.6667, 0.3333, 0.0699], ["N", 0.8333, 0.6667, 0.0699], ["N", 0.8333, 0.1667, 0.0699], ["Ga", 0.0, 0.5, 0.1122], ["Ga", 0.1667, 0.8333, 0.1122], ["Ga", 0.0, 0.0, 0.1122], ["Ga", 0.1667, 0.3333, 0.1122], ["Ga", 0.3333, 0.6667, 0.1122], ["Ga", 0.3333, 0.1667, 0.1122], ["Ga", 0.5, 0.5, 0.1122], ["Ga", 0.6667, 0.8333, 0.1122], ["Ga", 0.5, 0.0, 0.1122], ["Ga", 0.6667, 0.3333, 0.1122], ["Ga", 0.8333, 0.6667, 0.1122], ["Ga", 0.8333, 0.1667, 0.1122], ["N", 0.1667, 0.6667, 0.126], ["N", 0.3333, 1.0, 0.126], ["N", 0.1667, 0.1667, 0.126], ["N", 0.3333, 0.5, 0.126], ["N", 0.5, 0.8333, 0.126], ["N", 0.5, 0.3333, 0.126], ["N", 0.6667, 0.6667, 0.126], ["N", 0.8333, 1.0, 0.126], ["N", 0.6667, 0.1667, 0.126], ["N", 0.8333, 0.5, 0.126], ["N", 0.0, 0.8333, 0.126], ["N", 1.0, 0.3333, 0.126], ["Ga", 0.1667, 0.6667, 0.1682], ["Ga", 0.3333, 1.0, 0.1682], ["Ga", 0.1667, 0.1667, 0.1682], ["Ga", 0.3333, 0.5, 0.1682], ["Ga", 0.5, 0.8333, 0.1682], ["Ga", 0.5, 0.3333, 0.1682], ["Ga", 0.6667, 0.6667, 0.1682], ["Ga", 0.8333, 1.0, 0.1682], ["Ga", 0.6667, 0.1667, 0.1682], ["Ga", 0.8333, 0.5, 0.1682], ["Ga", 0.0, 0.8333, 0.1682], ["Ga", 1.0, 0.3333, 0.1682], ["N", 0.0, 0.5, 0.1821], ["N", 0.1667, 0.8333, 0.1821], ["N", 0.0, 0.0, 0.1821], ["N", 0.1667, 0.3333, 0.1821], ["N", 0.3333, 0.6667, 0.1821], ["N", 0.3333, 0.1667, 0.1821], ["N", 0.5, 0.5, 0.1821], ["N", 0.6667, 0.8333, 0.1821], ["N", 0.5, 0.0, 0.1821], ["N", 0.6667, 0.3333, 0.1821], ["N", 0.8333, 0.6667, 0.1821], ["N", 0.8333, 0.1667, 0.1821], ["Ga", 0.0, 0.5, 0.2243], ["Ga", 0.1667, 0.8333, 0.2243], ["Ga", 0.0, 0.0, 0.2243], ["Ga", 0.1667, 0.3333, 0.2243], ["Ga", 0.3333, 0.6667, 0.2243], ["Ga", 0.3333, 0.1667, 0.2243], ["Ga", 0.5, 0.5, 0.2243], ["Ga", 0.6667, 0.8333, 0.2243], ["Ga", 0.5, 0.0, 0.2243], ["Ga", 0.6667, 0.3333, 0.2243], ["Ga", 0.8333, 0.6667, 0.2243], ["Ga", 0.8333, 0.1667, 0.2243], ["N", 0.1667, 0.6667, 0.2381], ["N", 0.3333, 1.0, 0.2381], ["N", 0.1667, 0.1667, 0.2381], ["N", 0.3333, 0.5, 0.2381], ["N", 0.5, 0.8333, 0.2381], ["N", 0.5, 0.3333, 0.2381], ["N", 0.6667, 0.6667, 0.2381], ["N", 0.8333, 1.0, 0.2381], ["N", 0.6667, 0.1667, 0.2381], ["N", 0.8333, 0.5, 0.2381], ["N", 0.0, 0.8333, 0.2381], ["N", 1.0, 0.3333, 0.2381], ["H", 0.3333, 1.0, 0.2602], ["H", 0.1667, 0.1667, 0.2602], ["H", 0.3333, 0.5, 0.2602], ["H", 0.5, 0.8333, 0.2602], ["H", 0.6667, 0.6667, 0.2602], ["H", 0.6667, 0.1667, 0.2602], ["H", 0.8333, 0.5, 0.2602], ["H", 0.0, 0.8333, 0.2602], ["H", 1.0, 0.3333, 0.2602], ["O", 0.5907, 0.2593, 0.8018], ["Ta", 0.6902, 0.9983, 0.6728], ["Ta", 0.5702, 0.5537, 0.8451], ["O", 0.4747, 0.1308, 0.9149], ["Ta", 0.5294, 0.6608, 0.6755], ["O", 0.51, 0.5359, 0.6461], ["O", 0.3579, 0.3422, 0.7482], ["O", 0.0495, 0.1932, 0.7888], ["O", 0.3801, 0.955, 0.8013], ["O", 0.8568, 0.2287, 0.754], ["O", 0.474, 0.244, 0.7001], ["Ta", 0.6379, 0.4429, 0.7787], ["O", 0.3964, 0.5207, 0.86], ["N", 0.4951, 0.7458, 0.7645], ["Ta", 0.8673, 0.8321, 0.6744], ["Ta", 0.8286, 0.81, 0.9405], ["Ta", 0.57, 0.1108, 0.8238], ["N", 0.1136, 0.1884, 0.8476], ["O", 0.5211, 0.8393, 0.6884], ["Ta", 0.2396, 0.8498, 0.8323], ["O", 0.7368, 0.2157, 0.8466], ["O", 0.3236, 0.188, 0.9611], ["O", 0.0122, 0.5131, 0.9584], ["O", 0.5804, 0.7198, 0.826], ["N", 0.8895, 0.5403, 0.8638], ["Ta", 0.1936, 0.5292, 0.6801], ["N", 0.6804, 0.1536, 0.6919], ["O", 0.4606, 0.509, 0.9631], ["N", 0.6621, 0.8199, 0.9537], ["O", 0.9898, 0.7452, 0.7417], ["N", 0.2886, 0.7218, 0.8512], ["O", 0.6346, 0.3344, 0.7473], ["N", 0.5106, 0.9993, 0.6466], ["Ta", 0.0334, 0.0463, 0.8173], ["O", 0.0939, 0.7098, 0.8094], ["N", 0.6192, 0.9836, 0.803], ["O", 0.6307, 0.2697, 0.9629], ["O", 0.7661, 0.6809, 0.8514], ["O", 0.8537, 0.7183, 0.6435], ["O", 0.849, 0.9166, 0.7979], ["Ta", 0.5165, 0.8459, 0.9338], ["O", 0.5846, 0.3997, 0.9238], ["O", 0.3191, 0.8383, 0.9145], ["Ta", 0.3998, 0.5443, 0.7472], ["Ta", 0.1643, 0.84, 0.7185], ["N", 0.2346, 0.7815, 0.7535], ["N", 0.4222, 0.0303, 0.8542], ["O", 0.964, 0.389, 0.8105], ["Ta", 0.0316, 0.6568, 0.7706], ["N", 0.1639, 0.5253, 0.9144], ["N", 0.8037, 0.3305, 0.9078], ["O", 0.5228, 0.9841, 0.9609], ["Ta", 0.0054, 0.337, 0.933], ["O", 0.0249, 0.703, 0.9099], ["O", 0.1543, 0.3237, 0.6453], ["Ta", 0.2733, 0.5796, 0.8748], ["N", 0.5484, 0.046, 0.7446], ["N", 0.2456, 0.1137, 0.898], ["O", 0.0197, 0.337, 0.6894], ["O", 0.3336, 0.381, 0.9122], ["Ta", 0.7035, 0.2197, 0.7328], ["O", 0.0247, 0.8461, 0.6926], ["Ta", 0.3395, 0.834, 0.6657], ["Ta", 0.3121, 0.1995, 0.7219], ["N", 0.6783, 0.3212, 0.648], ["N", 0.8388, 0.1984, 0.9565], ["O", 0.6283, 0.9996, 0.9112], ["O", 0.8341, 0.1665, 0.6462], ["O", 0.0905, 0.4317, 0.8623], ["N", 0.1428, 0.8629, 0.8669], ["O", 0.1589, 0.8108, 0.9631], ["Ta", 0.8414, 0.3429, 0.6711], ["O", 0.2108, 0.8346, 0.6412], ["N", 0.1759, 0.192, 0.6973], ["N", 0.695, 0.7036, 0.6938], ["N", 0.1858, 0.6824, 0.6954], ["O", 0.2239, 0.4654, 0.7661], ["O", 0.3749, 0.1673, 0.643], ["Ta", 0.6523, 0.8382, 0.7951], ["O", 0.8242, 0.6699, 0.9625], ["O", 0.2256, 0.0209, 0.7378], ["O", 0.3331, 0.9622, 0.6934], ["O", 0.827, 0.4071, 0.7062], ["Ta", 0.1412, 0.6845, 0.9347], ["N", 0.154, 0.3613, 0.9589], ["Ta", 0.0702, 0.0976, 0.8828], ["O", 0.1544, 0.9848, 0.8119], ["Ta", 0.6782, 0.1794, 0.9346], ["O", 0.9976, 0.483, 0.6478], ["N", 0.363, 0.5518, 0.7054], ["O", 0.0144, 0.4961, 0.7561], ["Ta", 0.9333, 0.7593, 0.8752], ["O", 0.9615, 0.9574, 0.9615], ["Ta", 0.3256, 0.5066, 0.9388], ["Ta", 0.024, 0.3402, 0.7767], ["O", 0.0131, 0.207, 0.906], ["O", 0.5809, 0.5587, 0.7594], ["Ta", 0.394, 0.2519, 0.9253], ["O", 0.3392, 0.6851, 0.96], ["N", 0.8541, 0.0098, 0.6891], ["O", 0.4341, 0.6735, 0.9089], ["O", 0.9538, 0.9344, 0.8545], ["Ta", 0.3208, 0.9865, 0.8894], ["Ta", 0.7307, 0.46, 0.8964], ["Ta", 0.912, 0.3921, 0.8511], ["O", 0.8244, 0.5585, 0.7849], ["Ta", 0.0381, 0.1755, 0.6724], ["O", 0.6677, 0.8367, 0.6456], ["Ta", 0.5116, 0.1695, 0.6659], ["Ta", 0.4315, 0.8882, 0.7665], ["N", 0.3219, 0.6484, 0.6498], ["O", 0.0024, 0.0164, 0.6458], ["O", 0.5316, 0.454, 0.8118], ["O", 0.5927, 0.4141, 0.8676], ["O", 0.781, 0.6489, 0.9065], ["O", 0.9366, 0.8992, 0.9046]]}, "definitions": "The barrier for holes is the channel's valence edge less the insulator's, and that for electrons is the insulator's conduction edge less the channel's. By our own rule, the glass's valence edge passes over one filled level for every 20 anions, which in oxides usually puts it 0.2 to 0.7 eV under the highest, and with nitrogen can put it further. Its conduction edge passes over up to as many empty levels that are spread over fewer than ten atoms.", "run_times": ["r²SCAN and HSE06 on the channel's crystal (4 atoms): 11 s on 16 vCPUs (Intel Xeon).", "melt, quench and vibrations of the glass with PET-MAD, 6 runs (98 atoms): 1,614 to 2,679 s each on 4 vCPUs (AMD EPYC).", "r²SCAN relaxation of the glass in the DFT code, 6 runs (98 atoms): 198 to 735 s each on 16 vCPUs (AMD EPYC, Intel Xeon).", "levels of the glass in the DFT code, once with HSE06 and twice with dielectric-dependent PBE0, 6 runs (98 atoms): 195 to 745 s each on 16 vCPUs (AMD EPYC, Intel Xeon).", "melt and quench of the insulator on the channel with PET-MAD, 10 runs (284 atoms): 784 to 1,603 s each on 16 vCPUs (AMD EPYC, Intel Xeon).", "r²SCAN relaxation of the stack in the DFT code, 10 runs (374 atoms): 345 to 766 s each on 16 vCPUs (AMD EPYC)."]}